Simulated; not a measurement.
{"formula": "Sr3Mn2TiO9", "space_group": "P-3m1", "property": "magnetocrystalline anisotropy and orbital moments", "method": {"name": "r²SCAN with spin–orbit coupling, in the projected form, by second variation", "program": "dft", "known_error": "On insulators with first-row d³ or high-spin d⁵ ions in our tests, it missed the measured anisotropy by up to 0.35 meV per magnetic atom. On eight of those in the DFT code, second variation missed by up to 0.13 meV, which was half of that crystal's measured value, and gave the wrong sign for one with a tiny anisotropy. r²SCAN has no unique form for spins that can tilt. On 60 random magnets with small cells, in the DFT code but with older PAW data and coarser k-meshes, the spin–orbit part in its multicollinear form, which we trust less, differed from the projected form's by a median of 21%, and had the other sign for 6. In the projected form, second variation came within 10% of self-consistent runs for 56 of the 58 of those that had both."}, "notes": ["In the calculated order, spins are opposed in all of the Mn–Mn pairs at 3.82 Å and in none at 5.42 Å. The real crystal's pattern can be another.", "Spin–orbit coupling is added to the collinear state by second variation. In r²SCAN the spin moments within atomic spheres are Mn ±2.41 μB. This calculation leaves out the U, so its moments and gap differ from the ground state's. Without spin–orbit coupling, and on a rough k-mesh, the gap is about 1.8 eV.", "The anisotropy is for 0 K, and includes the dipolar energy. We haven't tested the orbital moments against measurements.", "The remaining notes are on the crystal's structure and ground state.", "In our tests on oxides, the gap in r²SCAN with a U missed measured ones by 0.5 eV on average, and was about as often too wide as too narrow.", "r²SCAN+U can choose the wrong magnetic order, or give one to a crystal that really has none."], "caution": "Some of these results are doubtful; see the notes after them.", "values": {"anisotropy_constant_MJ_per_m3": -0.027, "anisotropy_energy_meV_per_magnetic_atom": -0.014, "easy_plane_at_right_angles_to": "c", "direction_is_clear_of_the_known_error": false, "orbital_moments_μB": {"spins along c": {"Mn": -0.015}, "spins along a": {"Mn": -0.015}}}, "structure": {"cell": {"a": 5.42, "c": 6.64}, "sites": [["Sr", "1a", 0, 0, 0], ["Sr", "2d", "1/3", "2/3", 0.3279], ["Mn", "2d", "1/3", "2/3", 0.8353], ["Ti", "1b", 0, 0, 0.5], ["O", "3e", 0.5, 0, 0], ["O", "6i", 0.1694, 0.8306, 0.6698]], "relaxed_in": "r²SCAN+U (U = 1.7 eV on Mn and 1.4 eV on Ti)", "starting_structure": "a calculated one from the Alexandria database"}, "ground_state": {"method": "r²SCAN+U", "program": "dft", "energy_above_hull_meV_per_atom": 11, "magnetic_order": "antiferromagnetic"}, "notes_on_the_results": {"notes": ["The spins come out lying in the plane at right angles to c. Along c they cost 0.0140 meV per magnetic atom more, so K = −0.0266 MJ/m³. K is less than semilocal functionals usually miss by in an insulator, so which direction is easier isn't settled.", "In meV per magnetic atom, the energy along a less that along c is made of −0.0047 from spin–orbit coupling in second variation and −0.0093 from the dipolar fields between the atoms (without a sample's shape). Half the change in each element's spin–orbit energy is Sr −0.0002, Mn −0.0044, Ti +0.0001, O −0.0002. That splits what two elements cause together equally between them, and would add up to the first part if second order were exact.", "Orbital moments are means over a site's atoms, projected on orthogonalised (Löwdin) atomic orbitals, in second variation, and positive where parallel to the atom's spin.", "The dipolar part is summed over the spin density of the run without spin–orbit coupling. It leaves out each atom's field on itself, taking an atom to be all the points that lie nearest to it. With touching spheres as the atoms, it would be −0.0092 meV per magnetic atom, in place of −0.0093.", "In its projected form, r²SCAN sees the spin density only along the direction that is being tested, so a tilt of the spins away from that direction has no exchange field.", "The finest k-mesh has 576 points, with a smearing of 0.05 eV. The directions are compared by their free energies at that smearing. The PAW data and the cutoff, of 594 eV, are the defaults of the DFT code."]}, "run_times": {"this_property": ["r²SCAN single point (15 atoms, 72 k-points, spin-polarised): 20 s on 4 vCPUs (Intel Xeon).", "NumPy and SciPy, dipolar sum over the spin density: 9 s on 4 vCPUs (Intel Xeon).", "r²SCAN single point with force-theorem magnetic anisotropy, continued from the converged state, 2 runs (15 atoms, 72 k-points, spin-polarised): 64 s and 2.6 min (576-point k-mesh for the non-self-consistent bands) on 4 vCPUs (Intel Xeon).", "Together these used 17 vCPU-minutes."]}}